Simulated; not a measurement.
{"formula": "FeAl2O4", "space_group": "I4_1/amd", "property": "relaxed structure and formation energy", "method": {"name": "r²SCAN+U (U = 2.5 eV on Fe)", "program": "dft", "known_error": "On oxides and halides with a U in our tests, it missed measured formation enthalpies by 0.03 eV per atom and volumes by 1% on average. Its competing phases and elements may have used any of our builds. Put on one zero, their energies agreed within 0.13 meV per atom in nine of ten, but about one magnetic run in fifty ended in another state."}, "notes": ["A learned potential took the relaxation's first steps, and DFT finished it. No distortion of lower symmetry was looked for, except any that an order of spins or orbitals brings, so the crystal may be unstable against one.", "The hull is built from a list of measured and predicted phases of these elements, in the same method. Most of those were relaxed by a learned potential and then loosely by DFT, which in a few left the potential's cell as it was.", "The energies of the metals with a U, and of O₂, F₂ and Cl₂, each have a shift that is fitted to measured formation enthalpies.", "The formation energy is relative to Fe's fitted energy, fcc Al and O₂'s fitted energy.", "In our tests on oxides, the gap in r²SCAN with a U missed measured ones by 0.5 eV on average, and was about as often too wide as too narrow.", "r²SCAN+U can choose the wrong magnetic order, or give one to a crystal that really has none.", "With a U, an order of the d orbitals can distort a crystal far more than it really does."], "caution": "Some of these results are doubtful; see the notes after them.", "structure": {"origin_choice": 2, "cell": {"a": 5.716, "c": 8.294}, "sites": [["Fe", "4a", 0, 0.75, 0.125], ["Al", "8d", 0, 0, 0.5], ["O", "16h", 0, 0.0284, 0.2682]], "relaxed_in": "r²SCAN+U (U = 2.5 eV on Fe)", "before_relaxation": {"source": "a calculated one from the Materials Project", "space_group": "Fd-3m", "origin_choice": 2, "cell": {"a": 8.127}, "sites": [["Fe", "8a", 0.125, 0.125, 0.125], ["Al", "16d", 0.5, 0.5, 0.5], ["O", "32e", 0.2652, 0.2652, 0.2652]]}}, "values": {"formation_energy_eV_per_atom": -2.86, "energy_above_hull_meV_per_atom": 0, "band_gap_eV": 2.8, "gap_is_direct": false, "least_direct_gap_eV": 2.97, "density_g_per_cm3": 4.26, "volume_Å3_per_atom": 9.68, "magnetic_order": "antiferromagnetic", "kind_of_order_is_decided_in_this_method": true, "net_moment_μB_per_formula_unit": 0.0, "dimensions_of_bonding": 3, "is_polar": false, "nearest_neighbours_Å": {"Al–O": 1.92, "Fe–O": 1.99}, "neighbours": {"Fe": "4 O at 1.99 Å [FeO₄ tetrahedron]", "Al": "6 O (4 at 1.92 and 2 at 1.93 Å) [AlO₆ octahedron, angles 82 to 98°]", "O": "3 Al (2 at 1.92 and 1 at 1.93 Å) and 1 Fe at 1.99 Å"}, "shortest_distances_of_other_pairs_Å": {"Al–Al": 2.86, "Fe–Al": 3.36, "Fe–Fe": 3.53}, "lowest_mixture_of_other_formulas": [{"formula": "Fe9Al15O32", "space_group": "C2/m", "share_of_atoms": 0.842, "formation_energy_eV_per_atom": -2.78, "structure_is_from": "the Materials Project"}, {"formula": "Al2O3", "space_group": "R-3c", "share_of_atoms": 0.15, "formation_energy_eV_per_atom": -3.397, "structure_is_from": "the Materials Project"}, {"formula": "Fe", "share_of_atoms": 0.007}], "energy_above_that_mixture_meV_per_atom": -7}, "measured": ["The measured enthalpy of formation is −2.888 eV per atom, at 298 K, taken here to be of the form with space group Fd-3m (assessed by Robie and Hemingway, U.S. Geological Survey Bulletin 2131, 1995).", "Measurements find no magnetic order, down to 4 K, by polarised neutron scattering, on a polycrystal (with only short-range spin correlations; Nair et al., arXiv:1405.4694, 2014).", "The measured Weiss temperature is −120 K, from the magnetic susceptibility, on a polycrystal (Nair et al., arXiv:1405.4694, 2014).", "The measured bulk modulus is 210.3 GPa, by ultrasonics, on a single crystal (quoted by Reichmann and Jacobsen, American Mineralogist, 2006).", "The measured isotropic shear modulus is 84.5 GPa, by ultrasonics, on a single crystal (quoted by Reichmann and Jacobsen, American Mineralogist, 2006).", "The measured pressure of the first change of structure is about 18 GPa, to a tetragonal phase, at room temperature, by x-ray diffraction, on a powder (Xu et al., arXiv:1809.09599, 2018).", "The measured melting point is 2053 K (quoted by Otroj, Materials Science (Medžiagotyra), 2015).", "The measured heat capacity is 17.77 J/(K·mol of atoms), at 298 K, by adiabatic calorimetry (Klemme and van Miltenburg, American Mineralogist, 2003).", "The measured standard entropy is 16.27 J/(K·mol of atoms), at 298 K, by adiabatic calorimetry (Klemme and van Miltenburg, American Mineralogist, 2003).", "A measured enthalpy of formation is usually for about 298 K, and from the elements in their standard states. It includes zero-point motion and the heat that the compound and its elements take up from 0 K, which a calculated formation energy leaves out.", "Measured on FeAl2O4 (hercynite, Fd-3m): density 4.265 g/cm³ (X-ray density).", "Measured on FeAl2O4 (spinel (hercynite), Fd-3m): density 4.2 g/cm³.", "Measured on FeAl2O4 (spinel, Fd-3m): density 4.256 g/cm³ (X-ray).", "Measured on FeAl2O4 (Fd-3m): formation enthalpy -470 kcal/mol, or -2.91 eV/atom (298 K).", "Measured on FeAl2O4 (Fd-3m): formation enthalpy -472.18 kcal/mol, or -2.9251 eV/atom (298 K).", "Measured on FeAl2O4 (Fd-3m): formation enthalpy -1966 kJ/mol.", "Measured on Al2FeO4 (Fd-3m): volume 9.69 Å³/atom (diffraction)."], "notes_on_the_results": {"notes": ["The crystal's relaxation began in space group Fd-3m with 14 atoms in the primitive cell, and didn't keep that symmetry.", "Through its 4 O, Fe shares corners with 12 Al. Through its 6 O, Al shares edges with 6 Al, and corners with 6 Fe.", "Another structure of this formula, one from the Materials Project in space group P1, lies 13 meV per atom above the crystal.", "The lowest calculated mixture of competing phases rests on the fitted energy of Fe, with which that metal's compounds are usually off by 0.1 eV for each of its atoms, and seldom by over 0.3. Alloys and other metal-rich compounds of Fe are left out in r²SCAN+U, and one of them might lower the mixture.", "Occupations of the d shells' natural orbitals, out of 1 for each spin, with U = 2.5 eV on Fe: Fe, majority 1.00 × 2, 0.99 × 3 and minority 0.99, 0.09 × 2, 0.07, 0.04.", "The electrons with a U may settle in several states, and this is the lowest that a search found in this cell. The orbitals with a U have less symmetry than the starting structure, and the atoms were free to follow.", "The band gap is indirect, from the zone-boundary point k = (0, 0, 1) to Γ. The least direct gap lies at the zone-boundary point k = (0, 0, 1). Here k is in the reciprocal axes of the conventional cell."]}, "run_times": {"relaxation_and_ground_state": ["r²SCAN+U single point, 3 runs (14 atoms): from 5 s (75 k-points, light settings) to 10 s (4×4×4 k-mesh, spin-polarised) on 4 vCPUs (AMD EPYC), summing to 24 s.", "r²SCAN+U search for the lowest filling of the orbitals, 3 runs (14 atoms, 16 k-points, spin-polarised, light settings): 4 to 66 s each on 4 vCPUs (AMD EPYC), summing to 1.7 min.", "r²SCAN+U single point, 14 runs (spin-polarised): from 5 s (14 atoms, 75 k-points) to 17 s (28 atoms, 32 k-points, light settings) on 4 vCPUs (AMD EPYC), summing to 2.4 min.", "r²SCAN+U relaxation, 4 runs (14 atoms, spin-polarised): from 10 s to 15 s (both of those: 75 k-points, 5 steps) on 4 vCPUs (AMD EPYC), summing to 50 s.", "r²SCAN+U relaxation, 2 runs (14 atoms, 7×7×7 k-mesh, spin-polarised): 5 s (2 steps) and 14 s (5 steps) on 16 vCPUs (AMD EPYC).", "r²SCAN+U single point with band energies, 2 runs (14 atoms, 7×7×7 k-mesh, spin-polarised): 10 s (bands at 21 k-points) and 13 s (bands at 60 k-points) on 16 vCPUs (AMD EPYC).", "r²SCAN+U single point with band energies (14 atoms, 7×7×7 k-mesh, bands at 13 k-points, spin-polarised): 23 s on 4 vCPUs (AMD EPYC).", "Together these used 34 vCPU-minutes."]}}